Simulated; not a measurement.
{"material": "amorphous Ta₀.₇Ti₀.₃O₂.₃₅ on GaN", "family": "amorphous insulators on GaN and silicon carbide", "design": {"channel": "GaN", "host": "Ta", "guest": "Ti", "share": 0.3, "nitrogen": 0}, "what": "one periodic stack of amorphous Ta₀.₇Ti₀.₃O₂.₃₅ and GaN(0001), with two interfaces", "formula": "Ga120Ta22Ti9H18N120O82", "method": "Quenched from the melt with the learned potential PET-MAD, and partly relaxed in r²SCAN with the channel's inner planes held. The barriers use this stack's line-up, HSE06 edges for the channel, and dielectric-dependent PBE0 edges for the vibrating glass. The channel is two mirrored halves, whose backs are capped with hydrogen and face each other across a gap.", "check_against_measurements": {"summary": "Barriers for holes were compared with 18 photoemission values from three groups, mostly of simple oxides on GaN. A change of insulator within one group's values was 0.63 eV off, against 1.03 eV for predicting no change, but among the metal oxides alone it was hardly better than predicting no change. Barriers for electrons failed the same check (1.6 eV off, no better than no change), and oxynitrides, the interface's own dipole and the other properties are unchecked.", "properties": {"barrier for holes": {"bar": "missed, with an error in a change of 0.63 eV, where 0.5 was allowed and predicting no change gives 1.03", "least_change_taken_as_resolved": "0.65 eV"}}, "failed": {"barrier for electrons": "an error in a change of 1.63 eV, against a bar of 0.50 and 1.60 for predicting no change"}}, "known_limit": "Against 12 measured cases on GaN and SiC, ten of this method's conduction edges were within about 0.8 eV, as often high as low. MgO's was about 3 eV too low, and that of an oxide of Al and Ti 1.5 eV too high. So a change in the barrier for electrons between insulators was no better than predicting none.", "caveats": ["By our own rule, a cell is partly crystallised if its cations' strongest Bragg peak is over half a perfect crystal's. Glassy ones have 0.15 to 0.4 of it, and some lie between.", "The hybrid's gaps of these glasses can miss those of real films by about 2 eV either way. Silica's is 9.9 eV against a measured 8.9 (Afanas'ev and Stesmans, 2000), and MgO's barriers on GaN are 2.3 eV for holes and 0.1 for electrons, against a measured 1.2 and 2.8 (Supardan and colleagues, 2019)."], "against_photoemission": "This very pair wasn't compared. In the check's Ta₂O₅ on GaN, the insulator's conduction edge over the channel's valence edge is 0.78 eV above one group's measured value, and the barrier for holes is 0.44 eV above one group's measured value. This design may miss by another amount.", "quench_ps": 14.1, "partly_crystallised": false, "strongest_bragg_peak_of_the_cations": 0.328, "barriers_ev": {"electrons": 0.907, "holes": 1.14}, "r2scan_gap_at_one_k_point_ev": 2.384, "largest_force_left_ev_angstrom": 0.105, "structure_from_learned_potential": {"lattice_angstrom": [[9.567, 5.524, 0.0], [-9.567, 5.524, 0.0], [0.0, 0.0, 46.861]], "sites_fractional": [["Ga", 0.9996, 0.5008, 0.5975], ["Ga", 0.1593, 0.8321, 0.5979], ["Ga", 0.9982, 0.0018, 0.598], ["Ga", 0.1661, 0.3324, 0.5976], ["Ga", 0.3312, 0.6718, 0.5978], ["Ga", 0.3283, 0.1652, 0.5956], ["Ga", 0.4992, 0.5077, 0.5989], ["Ga", 0.6668, 0.8414, 0.5993], ["Ga", 0.4978, 0.0065, 0.6005], ["Ga", 0.6592, 0.3376, 0.5991], ["Ga", 0.8281, 0.6718, 0.5991], ["Ga", 0.8352, 0.1713, 0.5996], ["N", 0.1634, 0.6685, 0.5843], ["N", 0.3291, 0.9968, 0.5846], ["N", 0.1624, 0.1661, 0.5836], ["N", 0.3303, 0.5032, 0.5854], ["N", 0.5003, 0.8409, 0.5858], ["N", 0.4932, 0.3381, 0.5841], ["N", 0.6645, 0.6731, 0.5845], ["N", 0.8329, 0.0046, 0.5852], ["N", 0.6677, 0.1726, 0.5863], ["N", 0.8306, 0.5038, 0.5866], ["N", 0.9945, 0.8347, 0.584], ["N", 0.9997, 0.3337, 0.5842], ["Ga", 0.1663, 0.667, 0.543], ["Ga", 0.3331, 0.9987, 0.5432], ["Ga", 0.1656, 0.1663, 0.5426], ["Ga", 0.3332, 0.5003, 0.5435], ["Ga", 0.5008, 0.835, 0.5439], ["Ga", 0.4995, 0.3346, 0.5429], ["Ga", 0.6667, 0.6678, 0.5434], ["Ga", 0.8333, 0.0006, 0.5436], ["Ga", 0.6671, 0.1673, 0.5441], ["Ga", 0.8329, 0.5008, 0.544], ["Ga", 0.9991, 0.8335, 0.5431], ["Ga", 0.9997, 0.3326, 0.5431], ["N", 0.0, 0.5, 0.5297], ["N", 0.1667, 0.8333, 0.5297], ["N", 0.0, 0.0, 0.5297], ["N", 0.1667, 0.3333, 0.5297], ["N", 0.3333, 0.6667, 0.5297], ["N", 0.3333, 0.1667, 0.5297], ["N", 0.5, 0.5, 0.5297], ["N", 0.6667, 0.8333, 0.5297], ["N", 0.5, 0.0, 0.5297], ["N", 0.6667, 0.3333, 0.5297], ["N", 0.8333, 0.6667, 0.5297], ["N", 0.8333, 0.1667, 0.5297], ["Ga", 0.0, 0.5, 0.4879], ["Ga", 0.1667, 0.8333, 0.4879], ["Ga", 0.0, 0.0, 0.4879], ["Ga", 0.1667, 0.3333, 0.4879], ["Ga", 0.3333, 0.6667, 0.4879], ["Ga", 0.3333, 0.1667, 0.4879], ["Ga", 0.5, 0.5, 0.4879], ["Ga", 0.6667, 0.8333, 0.4879], ["Ga", 0.5, 0.0, 0.4879], ["Ga", 0.6667, 0.3333, 0.4879], ["Ga", 0.8333, 0.6667, 0.4879], ["Ga", 0.8333, 0.1667, 0.4879], ["N", 0.1667, 0.6667, 0.4742], ["N", 0.3333, 1.0, 0.4742], ["N", 0.1667, 0.1667, 0.4742], ["N", 0.3333, 0.5, 0.4742], ["N", 0.5, 0.8333, 0.4742], ["N", 0.5, 0.3333, 0.4742], ["N", 0.6667, 0.6667, 0.4742], ["N", 0.8333, 1.0, 0.4742], ["N", 0.6667, 0.1667, 0.4742], ["N", 0.8333, 0.5, 0.4742], ["N", 0.0, 0.8333, 0.4742], ["N", 1.0, 0.3333, 0.4742], ["Ga", 0.1667, 0.6667, 0.4325], ["Ga", 0.3333, 1.0, 0.4325], ["Ga", 0.1667, 0.1667, 0.4325], ["Ga", 0.3333, 0.5, 0.4325], ["Ga", 0.5, 0.8333, 0.4325], ["Ga", 0.5, 0.3333, 0.4325], ["Ga", 0.6667, 0.6667, 0.4325], ["Ga", 0.8333, 1.0, 0.4325], ["Ga", 0.6667, 0.1667, 0.4325], ["Ga", 0.8333, 0.5, 0.4325], ["Ga", 0.0, 0.8333, 0.4325], ["Ga", 1.0, 0.3333, 0.4325], ["N", 0.0, 0.5, 0.4188], ["N", 0.1667, 0.8333, 0.4188], ["N", 0.0, 0.0, 0.4188], ["N", 0.1667, 0.3333, 0.4188], ["N", 0.3333, 0.6667, 0.4188], ["N", 0.3333, 0.1667, 0.4188], ["N", 0.5, 0.5, 0.4188], ["N", 0.6667, 0.8333, 0.4188], ["N", 0.5, 0.0, 0.4188], ["N", 0.6667, 0.3333, 0.4188], ["N", 0.8333, 0.6667, 0.4188], ["N", 0.8333, 0.1667, 0.4188], ["Ga", 0.0, 0.5, 0.377], ["Ga", 0.1667, 0.8333, 0.377], ["Ga", 0.0, 0.0, 0.377], ["Ga", 0.1667, 0.3333, 0.377], ["Ga", 0.3333, 0.6667, 0.377], ["Ga", 0.3333, 0.1667, 0.377], ["Ga", 0.5, 0.5, 0.377], ["Ga", 0.6667, 0.8333, 0.377], ["Ga", 0.5, 0.0, 0.377], ["Ga", 0.6667, 0.3333, 0.377], ["Ga", 0.8333, 0.6667, 0.377], ["Ga", 0.8333, 0.1667, 0.377], ["N", 0.1667, 0.6667, 0.3634], ["N", 0.3333, 1.0, 0.3634], ["N", 0.1667, 0.1667, 0.3634], ["N", 0.3333, 0.5, 0.3634], ["N", 0.5, 0.8333, 0.3634], ["N", 0.5, 0.3333, 0.3634], ["N", 0.6667, 0.6667, 0.3634], ["N", 0.8333, 1.0, 0.3634], ["N", 0.6667, 0.1667, 0.3634], ["N", 0.8333, 0.5, 0.3634], ["N", 0.0, 0.8333, 0.3634], ["N", 1.0, 0.3333, 0.3634], ["H", 0.3333, 1.0, 0.3416], ["H", 0.1667, 0.1667, 0.3416], ["H", 0.3333, 0.5, 0.3416], ["H", 0.5, 0.8333, 0.3416], ["H", 0.6667, 0.6667, 0.3416], ["H", 0.6667, 0.1667, 0.3416], ["H", 0.8333, 0.5, 0.3416], ["H", 0.0, 0.8333, 0.3416], ["H", 1.0, 0.3333, 0.3416], ["Ga", 0.0056, 0.5036, 0.0019], ["Ga", 0.171, 0.8342, 0.0013], ["Ga", 0.0027, 0.0004, 0.0001], ["Ga", 0.1724, 0.3372, 0.9986], ["Ga", 0.3368, 0.6657, 0.9988], ["Ga", 0.3367, 0.1708, 0.0011], ["Ga", 0.5048, 0.5032, 0.0007], ["Ga", 0.6689, 0.8365, 0.9992], ["Ga", 0.4994, 0.0016, 0.0024], ["Ga", 0.6709, 0.3391, 0.9995], ["Ga", 0.8394, 0.6732, 0.0], ["Ga", 0.8359, 0.17, 0.0002], ["N", 0.173, 0.6687, 0.0141], ["N", 0.3352, 0.0033, 0.0149], ["N", 0.168, 0.1689, 0.0131], ["N", 0.3369, 0.5008, 0.0145], ["N", 0.5016, 0.8343, 0.0136], ["N", 0.5043, 0.3365, 0.0138], ["N", 0.6719, 0.6722, 0.013], ["N", 0.8362, 0.0026, 0.0134], ["N", 0.6686, 0.171, 0.0137], ["N", 0.8373, 0.5049, 0.0142], ["N", 0.005, 0.8356, 0.0144], ["N", 0.0038, 0.3343, 0.013], ["Ga", 0.1683, 0.6672, 0.0555], ["Ga", 0.3334, 0.0004, 0.056], ["Ga", 0.1667, 0.1672, 0.0549], ["Ga", 0.3335, 0.5, 0.0553], ["Ga", 0.4999, 0.8325, 0.0552], ["Ga", 0.5009, 0.3339, 0.0554], ["Ga", 0.6675, 0.6677, 0.055], ["Ga", 0.8336, 0.0001, 0.055], ["Ga", 0.6673, 0.1679, 0.0553], ["Ga", 0.8336, 0.5008, 0.0554], ["Ga", 0.0005, 0.8335, 0.0556], ["Ga", 0.001, 0.3331, 0.0551], ["N", 0.0, 0.5, 0.0691], ["N", 0.1667, 0.8333, 0.0691], ["N", 0.0, 0.0, 0.0691], ["N", 0.1667, 0.3333, 0.0691], ["N", 0.3333, 0.6667, 0.0691], ["N", 0.3333, 0.1667, 0.0691], ["N", 0.5, 0.5, 0.0691], ["N", 0.6667, 0.8333, 0.0691], ["N", 0.5, 0.0, 0.0691], ["N", 0.6667, 0.3333, 0.0691], ["N", 0.8333, 0.6667, 0.0691], ["N", 0.8333, 0.1667, 0.0691], ["Ga", 0.0, 0.5, 0.1108], ["Ga", 0.1667, 0.8333, 0.1108], ["Ga", 0.0, 0.0, 0.1108], ["Ga", 0.1667, 0.3333, 0.1108], ["Ga", 0.3333, 0.6667, 0.1108], ["Ga", 0.3333, 0.1667, 0.1108], ["Ga", 0.5, 0.5, 0.1108], ["Ga", 0.6667, 0.8333, 0.1108], ["Ga", 0.5, 0.0, 0.1108], ["Ga", 0.6667, 0.3333, 0.1108], ["Ga", 0.8333, 0.6667, 0.1108], ["Ga", 0.8333, 0.1667, 0.1108], ["N", 0.1667, 0.6667, 0.1245], ["N", 0.3333, 1.0, 0.1245], ["N", 0.1667, 0.1667, 0.1245], ["N", 0.3333, 0.5, 0.1245], ["N", 0.5, 0.8333, 0.1245], ["N", 0.5, 0.3333, 0.1245], ["N", 0.6667, 0.6667, 0.1245], ["N", 0.8333, 1.0, 0.1245], ["N", 0.6667, 0.1667, 0.1245], ["N", 0.8333, 0.5, 0.1245], ["N", 0.0, 0.8333, 0.1245], ["N", 1.0, 0.3333, 0.1245], ["Ga", 0.1667, 0.6667, 0.1663], ["Ga", 0.3333, 1.0, 0.1663], ["Ga", 0.1667, 0.1667, 0.1663], ["Ga", 0.3333, 0.5, 0.1663], ["Ga", 0.5, 0.8333, 0.1663], ["Ga", 0.5, 0.3333, 0.1663], ["Ga", 0.6667, 0.6667, 0.1663], ["Ga", 0.8333, 1.0, 0.1663], ["Ga", 0.6667, 0.1667, 0.1663], ["Ga", 0.8333, 0.5, 0.1663], ["Ga", 0.0, 0.8333, 0.1663], ["Ga", 1.0, 0.3333, 0.1663], ["N", 0.0, 0.5, 0.1799], ["N", 0.1667, 0.8333, 0.1799], ["N", 0.0, 0.0, 0.1799], ["N", 0.1667, 0.3333, 0.1799], ["N", 0.3333, 0.6667, 0.1799], ["N", 0.3333, 0.1667, 0.1799], ["N", 0.5, 0.5, 0.1799], ["N", 0.6667, 0.8333, 0.1799], ["N", 0.5, 0.0, 0.1799], ["N", 0.6667, 0.3333, 0.1799], ["N", 0.8333, 0.6667, 0.1799], ["N", 0.8333, 0.1667, 0.1799], ["Ga", 0.0, 0.5, 0.2217], ["Ga", 0.1667, 0.8333, 0.2217], ["Ga", 0.0, 0.0, 0.2217], ["Ga", 0.1667, 0.3333, 0.2217], ["Ga", 0.3333, 0.6667, 0.2217], ["Ga", 0.3333, 0.1667, 0.2217], ["Ga", 0.5, 0.5, 0.2217], ["Ga", 0.6667, 0.8333, 0.2217], ["Ga", 0.5, 0.0, 0.2217], ["Ga", 0.6667, 0.3333, 0.2217], ["Ga", 0.8333, 0.6667, 0.2217], ["Ga", 0.8333, 0.1667, 0.2217], ["N", 0.1667, 0.6667, 0.2354], ["N", 0.3333, 1.0, 0.2354], ["N", 0.1667, 0.1667, 0.2354], ["N", 0.3333, 0.5, 0.2354], ["N", 0.5, 0.8333, 0.2354], ["N", 0.5, 0.3333, 0.2354], ["N", 0.6667, 0.6667, 0.2354], ["N", 0.8333, 1.0, 0.2354], ["N", 0.6667, 0.1667, 0.2354], ["N", 0.8333, 0.5, 0.2354], ["N", 0.0, 0.8333, 0.2354], ["N", 1.0, 0.3333, 0.2354], ["H", 0.3333, 1.0, 0.2571], ["H", 0.1667, 0.1667, 0.2571], ["H", 0.3333, 0.5, 0.2571], ["H", 0.5, 0.8333, 0.2571], ["H", 0.6667, 0.6667, 0.2571], ["H", 0.6667, 0.1667, 0.2571], ["H", 0.8333, 0.5, 0.2571], ["H", 0.0, 0.8333, 0.2571], ["H", 1.0, 0.3333, 0.2571], ["O", 0.1316, 0.1299, 0.8725], ["O", 0.1992, 0.848, 0.9624], ["Ta", 0.7594, 0.2461, 0.7122], ["Ta", 0.486, 0.1918, 0.6601], ["O", 0.2588, 0.6583, 0.8357], ["Ta", 0.9317, 0.7351, 0.8204], ["O", 0.3467, 0.6398, 0.9608], ["O", 0.4684, 0.3507, 0.7495], ["O", 0.4959, 0.055, 0.6382], ["O", 0.7707, 0.6922, 0.747], ["O", 0.9588, 0.9728, 0.7416], ["Ti", 0.835, 0.0319, 0.6671], ["O", 0.7493, 0.5912, 0.8212], ["O", 0.8697, 0.1759, 0.6391], ["O", 0.686, 0.8752, 0.6393], ["O", 0.884, 0.1283, 0.8581], ["O", 0.2086, 0.4938, 0.6783], ["O", 0.8222, 0.8603, 0.6804], ["O", 0.4663, 0.8477, 0.8691], ["Ta", 0.7857, 0.5975, 0.7158], ["O", 0.3822, 0.0368, 0.8565], ["O", 0.8727, 0.435, 0.9079], ["O", 0.8649, 0.2857, 0.8065], ["O", 0.6779, 0.7661, 0.7976], ["O", 0.2026, 0.0694, 0.8015], ["Ta", 0.6325, 0.7032, 0.6633], ["O", 0.2011, 0.3543, 0.9599], ["Ta", 0.2453, 0.7385, 0.8035], ["Ta", 0.2633, 0.9037, 0.712], ["Ti", 0.5823, 0.6068, 0.8172], ["O", 0.6678, 0.0248, 0.9048], ["O", 0.9435, 0.4376, 0.8564], ["O", 0.3626, 0.7122, 0.7776], ["Ta", 0.3272, 0.394, 0.7623], ["O", 0.4976, 0.7241, 0.685], ["O", 0.3328, 0.7049, 0.6359], ["O", 0.1908, 0.1982, 0.7528], ["O", 0.9277, 0.3639, 0.6903], ["Ta", 0.3649, 0.6482, 0.8714], ["Ta", 0.3601, 0.4955, 0.9411], ["O", 0.7816, 0.4376, 0.727], ["O", 0.9614, 0.8568, 0.7874], ["O", 0.8883, 0.9109, 0.905], ["Ti", 0.4486, 0.7369, 0.7435], ["O", 0.7504, 0.0813, 0.6936], ["Ta", 0.0086, 0.5887, 0.8834], ["Ta", 0.0379, 0.357, 0.6614], ["O", 0.5114, 0.2075, 0.797], ["O", 0.6177, 0.166, 0.7415], ["Ta", 0.7973, 0.868, 0.765], ["O", 0.1508, 0.373, 0.7805], ["Ta", 0.863, 0.5166, 0.9428], ["O", 0.0512, 0.6804, 0.7997], ["O", 0.6387, 0.8502, 0.7455], ["O", 0.3706, 0.5425, 0.7374], ["Ti", 0.3161, 0.6794, 0.6724], ["Ta", 0.1854, 0.1612, 0.6633], ["Ta", 0.6564, 0.0094, 0.9437], ["O", 0.1678, 0.3022, 0.6371], ["Ti", 0.2911, 0.3109, 0.8741], ["O", 0.7017, 0.3795, 0.9608], ["Ta", 0.312, 0.0079, 0.9403], ["O", 0.8075, 0.1587, 0.9608], ["O", 0.4189, 0.6239, 0.9073], ["O", 0.1559, 0.9695, 0.9179], ["O", 0.3012, 0.1363, 0.6345], ["O", 0.3505, 0.161, 0.962], ["O", 0.6436, 0.2613, 0.6853], ["O", 0.5132, 0.6402, 0.8483], ["O", 0.9616, 0.6855, 0.9134], ["O", 0.3246, 0.0566, 0.7488], ["O", 0.3973, 0.0528, 0.6922], ["Ta", 0.9832, 0.8254, 0.6606], ["O", 0.3485, 0.3593, 0.9096], ["O", 0.376, 0.8338, 0.7281], ["O", 0.9147, 0.8807, 0.842], ["O", 0.6019, 0.3404, 0.6356], ["O", 0.8974, 0.2653, 0.7438], ["O", 0.8122, 0.7046, 0.6383], ["O", 0.3576, 0.2638, 0.6798], ["O", 0.4411, 0.046, 0.9106], ["O", 0.0069, 0.9991, 0.6384], ["O", 0.0237, 0.1719, 0.6803], ["O", 0.6455, 0.5726, 0.6905], ["O", 0.1881, 0.6336, 0.8905], ["O", 0.3301, 0.9247, 0.807], ["Ta", 0.3661, 0.1228, 0.824], ["Ti", 0.4943, 0.204, 0.7579], ["O", 0.3879, 0.282, 0.8439], ["O", 0.0971, 0.8018, 0.6355], ["O", 0.4358, 0.4801, 0.7949], ["O", 0.8766, 0.0539, 0.7849], ["O", 0.4957, 0.0012, 0.9618], ["Ti", 0.5216, 0.0263, 0.8781], ["Ta", 0.1252, 0.0053, 0.7621], ["Ta", 0.9453, 0.0079, 0.8705], ["O", 0.0034, 0.515, 0.9626], ["O", 0.1322, 0.9825, 0.6837], ["O", 0.9919, 0.9681, 0.9616], ["O", 0.9392, 0.6929, 0.6915], ["O", 0.5207, 0.5741, 0.6362], ["O", 0.0119, 0.7146, 0.8547], ["Ta", 0.9569, 0.2451, 0.7784], ["O", 0.2138, 0.7618, 0.6849], ["O", 0.6601, 0.1786, 0.8567], ["O", 0.1103, 0.8516, 0.7388], ["Ti", 0.9783, 0.8593, 0.933], ["O", 0.6651, 0.8608, 0.9597], ["Ti", 0.8354, 0.2592, 0.8458], ["O", 0.0184, 0.4706, 0.6352], ["O", 0.8629, 0.6831, 0.96], ["O", 0.2532, 0.4414, 0.8638], ["O", 0.5074, 0.5068, 0.9615]]}, "structure_after_r2scan": {"lattice_angstrom": [[9.567, 5.524, 0.0], [-9.567, 5.524, 0.0], [0.0, 0.0, 46.861]], "sites_fractional": [["Ga", 0.0004, 0.4987, 0.5979], ["Ga", 0.1594, 0.8309, 0.5973], ["Ga", 0.9979, 0.9992, 0.5982], ["Ga", 0.167, 0.3306, 0.598], ["Ga", 0.3324, 0.6705, 0.5991], ["Ga", 0.3284, 0.1632, 0.5957], ["Ga", 0.4992, 0.505, 0.5987], ["Ga", 0.6664, 0.8387, 0.5996], ["Ga", 0.4976, 0.004, 0.6003], ["Ga", 0.6597, 0.3349, 0.5993], ["Ga", 0.8281, 0.6696, 0.5988], ["Ga", 0.8361, 0.1691, 0.5997], ["N", 0.1649, 0.6669, 0.5848], ["N", 0.3295, 0.9958, 0.5844], ["N", 0.1624, 0.1642, 0.5838], ["N", 0.3306, 0.502, 0.5857], ["N", 0.5003, 0.8386, 0.586], ["N", 0.4939, 0.3359, 0.5844], ["N", 0.6643, 0.6712, 0.5846], ["N", 0.8327, 0.002, 0.5853], ["N", 0.6682, 0.1705, 0.5864], ["N", 0.8312, 0.5016, 0.5868], ["N", 0.9939, 0.8332, 0.5838], ["N", 0.0006, 0.3318, 0.5844], ["Ga", 0.1668, 0.6667, 0.5433], ["Ga", 0.3332, 0.9988, 0.5431], ["Ga", 0.1656, 0.1662, 0.5427], ["Ga", 0.333, 0.5003, 0.5437], ["Ga", 0.5005, 0.8345, 0.544], ["Ga", 0.4995, 0.3344, 0.5431], ["Ga", 0.6666, 0.6678, 0.5434], ["Ga", 0.8332, 0.0002, 0.5437], ["Ga", 0.6672, 0.1671, 0.5442], ["Ga", 0.833, 0.5004, 0.544], ["Ga", 0.9989, 0.8334, 0.5429], ["Ga", 0.9999, 0.3325, 0.5432], ["N", 0.0, 0.5, 0.5297], ["N", 0.1667, 0.8333, 0.5297], ["N", 0.0, 0.0, 0.5297], ["N", 0.1667, 0.3333, 0.5297], ["N", 0.3333, 0.6667, 0.5297], ["N", 0.3333, 0.1667, 0.5297], ["N", 0.5, 0.5, 0.5297], ["N", 0.6667, 0.8333, 0.5297], ["N", 0.5, 0.0, 0.5297], ["N", 0.6667, 0.3333, 0.5297], ["N", 0.8333, 0.6667, 0.5297], ["N", 0.8333, 0.1667, 0.5297], ["Ga", 0.0, 0.5, 0.4879], ["Ga", 0.1667, 0.8333, 0.4879], ["Ga", 0.0, 0.0, 0.4879], ["Ga", 0.1667, 0.3333, 0.4879], ["Ga", 0.3333, 0.6667, 0.4879], ["Ga", 0.3333, 0.1667, 0.4879], ["Ga", 0.5, 0.5, 0.4879], ["Ga", 0.6667, 0.8333, 0.4879], ["Ga", 0.5, 0.0, 0.4879], ["Ga", 0.6667, 0.3333, 0.4879], ["Ga", 0.8333, 0.6667, 0.4879], ["Ga", 0.8333, 0.1667, 0.4879], ["N", 0.1667, 0.6667, 0.4742], ["N", 0.3333, 1.0, 0.4742], ["N", 0.1667, 0.1667, 0.4742], ["N", 0.3333, 0.5, 0.4742], ["N", 0.5, 0.8333, 0.4742], ["N", 0.5, 0.3333, 0.4742], ["N", 0.6667, 0.6667, 0.4742], ["N", 0.8333, 1.0, 0.4742], ["N", 0.6667, 0.1667, 0.4742], ["N", 0.8333, 0.5, 0.4742], ["N", 0.0, 0.8333, 0.4742], ["N", 1.0, 0.3333, 0.4742], ["Ga", 0.1667, 0.6667, 0.4325], ["Ga", 0.3333, 1.0, 0.4325], ["Ga", 0.1667, 0.1667, 0.4325], ["Ga", 0.3333, 0.5, 0.4325], ["Ga", 0.5, 0.8333, 0.4325], ["Ga", 0.5, 0.3333, 0.4325], ["Ga", 0.6667, 0.6667, 0.4325], ["Ga", 0.8333, 1.0, 0.4325], ["Ga", 0.6667, 0.1667, 0.4325], ["Ga", 0.8333, 0.5, 0.4325], ["Ga", 0.0, 0.8333, 0.4325], ["Ga", 1.0, 0.3333, 0.4325], ["N", 0.0, 0.5, 0.4188], ["N", 0.1667, 0.8333, 0.4188], ["N", 0.0, 0.0, 0.4188], ["N", 0.1667, 0.3333, 0.4188], ["N", 0.3333, 0.6667, 0.4188], ["N", 0.3333, 0.1667, 0.4188], ["N", 0.5, 0.5, 0.4188], ["N", 0.6667, 0.8333, 0.4188], ["N", 0.5, 0.0, 0.4188], ["N", 0.6667, 0.3333, 0.4188], ["N", 0.8333, 0.6667, 0.4188], ["N", 0.8333, 0.1667, 0.4188], ["Ga", 0.0, 0.5, 0.377], ["Ga", 0.1667, 0.8333, 0.377], ["Ga", 0.0, 0.0, 0.377], ["Ga", 0.1667, 0.3333, 0.377], ["Ga", 0.3333, 0.6667, 0.377], ["Ga", 0.3333, 0.1667, 0.377], ["Ga", 0.5, 0.5, 0.377], ["Ga", 0.6667, 0.8333, 0.377], ["Ga", 0.5, 0.0, 0.377], ["Ga", 0.6667, 0.3333, 0.377], ["Ga", 0.8333, 0.6667, 0.377], ["Ga", 0.8333, 0.1667, 0.377], ["N", 0.1667, 0.6667, 0.3634], ["N", 0.3333, 1.0, 0.3634], ["N", 0.1667, 0.1667, 0.3634], ["N", 0.3333, 0.5, 0.3634], ["N", 0.5, 0.8333, 0.3634], ["N", 0.5, 0.3333, 0.3634], ["N", 0.6667, 0.6667, 0.3634], ["N", 0.8333, 1.0, 0.3634], ["N", 0.6667, 0.1667, 0.3634], ["N", 0.8333, 0.5, 0.3634], ["N", 0.0, 0.8333, 0.3634], ["N", 1.0, 0.3333, 0.3634], ["H", 0.3333, 1.0, 0.3416], ["H", 0.1667, 0.1667, 0.3416], ["H", 0.3333, 0.5, 0.3416], ["H", 0.5, 0.8333, 0.3416], ["H", 0.6667, 0.6667, 0.3416], ["H", 0.6667, 0.1667, 0.3416], ["H", 0.8333, 0.5, 0.3416], ["H", 0.0, 0.8333, 0.3416], ["H", 1.0, 0.3333, 0.3416], ["Ga", 0.0047, 0.5004, 0.0025], ["Ga", 0.1709, 0.8305, 0.0018], ["Ga", 0.0008, 0.9959, 0.9995], ["Ga", 0.1707, 0.3329, 0.9987], ["Ga", 0.3357, 0.6615, 0.9982], ["Ga", 0.3352, 0.1663, 0.0006], ["Ga", 0.5031, 0.4993, 0.0004], ["Ga", 0.6676, 0.8339, 0.999], ["Ga", 0.499, 0.999, 0.0024], ["Ga", 0.6697, 0.3354, 0.9998], ["Ga", 0.8387, 0.6693, 0.9997], ["Ga", 0.8347, 0.1667, 1.0], ["N", 0.1731, 0.6651, 0.0142], ["N", 0.3347, 0.0004, 0.0151], ["N", 0.1665, 0.1643, 0.0128], ["N", 0.3359, 0.4972, 0.0143], ["N", 0.5, 0.8307, 0.0134], ["N", 0.5026, 0.3326, 0.0136], ["N", 0.6709, 0.669, 0.0125], ["N", 0.8353, 0.9996, 0.0131], ["N", 0.6683, 0.1681, 0.0138], ["N", 0.8363, 0.502, 0.0144], ["N", 0.0042, 0.8321, 0.0142], ["N", 0.0027, 0.3307, 0.0131], ["Ga", 0.1685, 0.6668, 0.0556], ["Ga", 0.3335, 0.0003, 0.0561], ["Ga", 0.1664, 0.1666, 0.0548], ["Ga", 0.3333, 0.4997, 0.0552], ["Ga", 0.4995, 0.832, 0.0551], ["Ga", 0.5004, 0.3333, 0.0553], ["Ga", 0.6674, 0.6673, 0.0549], ["Ga", 0.8335, 0.9998, 0.0549], ["Ga", 0.6672, 0.1675, 0.0554], ["Ga", 0.8334, 0.5006, 0.0556], ["Ga", 0.0003, 0.8331, 0.0555], ["Ga", 0.0007, 0.3324, 0.0552], ["N", 0.0, 0.5, 0.0691], ["N", 0.1667, 0.8333, 0.0691], ["N", 0.0, 0.0, 0.0691], ["N", 0.1667, 0.3333, 0.0691], ["N", 0.3333, 0.6667, 0.0691], ["N", 0.3333, 0.1667, 0.0691], ["N", 0.5, 0.5, 0.0691], ["N", 0.6667, 0.8333, 0.0691], ["N", 0.5, 0.0, 0.0691], ["N", 0.6667, 0.3333, 0.0691], ["N", 0.8333, 0.6667, 0.0691], ["N", 0.8333, 0.1667, 0.0691], ["Ga", 0.0, 0.5, 0.1108], ["Ga", 0.1667, 0.8333, 0.1108], ["Ga", 0.0, 0.0, 0.1108], ["Ga", 0.1667, 0.3333, 0.1108], ["Ga", 0.3333, 0.6667, 0.1108], ["Ga", 0.3333, 0.1667, 0.1108], ["Ga", 0.5, 0.5, 0.1108], ["Ga", 0.6667, 0.8333, 0.1108], ["Ga", 0.5, 0.0, 0.1108], ["Ga", 0.6667, 0.3333, 0.1108], ["Ga", 0.8333, 0.6667, 0.1108], ["Ga", 0.8333, 0.1667, 0.1108], ["N", 0.1667, 0.6667, 0.1245], ["N", 0.3333, 1.0, 0.1245], ["N", 0.1667, 0.1667, 0.1245], ["N", 0.3333, 0.5, 0.1245], ["N", 0.5, 0.8333, 0.1245], ["N", 0.5, 0.3333, 0.1245], ["N", 0.6667, 0.6667, 0.1245], ["N", 0.8333, 1.0, 0.1245], ["N", 0.6667, 0.1667, 0.1245], ["N", 0.8333, 0.5, 0.1245], ["N", 0.0, 0.8333, 0.1245], ["N", 1.0, 0.3333, 0.1245], ["Ga", 0.1667, 0.6667, 0.1663], ["Ga", 0.3333, 1.0, 0.1663], ["Ga", 0.1667, 0.1667, 0.1663], ["Ga", 0.3333, 0.5, 0.1663], ["Ga", 0.5, 0.8333, 0.1663], ["Ga", 0.5, 0.3333, 0.1663], ["Ga", 0.6667, 0.6667, 0.1663], ["Ga", 0.8333, 1.0, 0.1663], ["Ga", 0.6667, 0.1667, 0.1663], ["Ga", 0.8333, 0.5, 0.1663], ["Ga", 0.0, 0.8333, 0.1663], ["Ga", 1.0, 0.3333, 0.1663], ["N", 0.0, 0.5, 0.1799], ["N", 0.1667, 0.8333, 0.1799], ["N", 0.0, 0.0, 0.1799], ["N", 0.1667, 0.3333, 0.1799], ["N", 0.3333, 0.6667, 0.1799], ["N", 0.3333, 0.1667, 0.1799], ["N", 0.5, 0.5, 0.1799], ["N", 0.6667, 0.8333, 0.1799], ["N", 0.5, 0.0, 0.1799], ["N", 0.6667, 0.3333, 0.1799], ["N", 0.8333, 0.6667, 0.1799], ["N", 0.8333, 0.1667, 0.1799], ["Ga", 0.0, 0.5, 0.2217], ["Ga", 0.1667, 0.8333, 0.2217], ["Ga", 0.0, 0.0, 0.2217], ["Ga", 0.1667, 0.3333, 0.2217], ["Ga", 0.3333, 0.6667, 0.2217], ["Ga", 0.3333, 0.1667, 0.2217], ["Ga", 0.5, 0.5, 0.2217], ["Ga", 0.6667, 0.8333, 0.2217], ["Ga", 0.5, 0.0, 0.2217], ["Ga", 0.6667, 0.3333, 0.2217], ["Ga", 0.8333, 0.6667, 0.2217], ["Ga", 0.8333, 0.1667, 0.2217], ["N", 0.1667, 0.6667, 0.2354], ["N", 0.3333, 1.0, 0.2354], ["N", 0.1667, 0.1667, 0.2354], ["N", 0.3333, 0.5, 0.2354], ["N", 0.5, 0.8333, 0.2354], ["N", 0.5, 0.3333, 0.2354], ["N", 0.6667, 0.6667, 0.2354], ["N", 0.8333, 1.0, 0.2354], ["N", 0.6667, 0.1667, 0.2354], ["N", 0.8333, 0.5, 0.2354], ["N", 0.0, 0.8333, 0.2354], ["N", 1.0, 0.3333, 0.2354], ["H", 0.3333, 1.0, 0.2571], ["H", 0.1667, 0.1667, 0.2571], ["H", 0.3333, 0.5, 0.2571], ["H", 0.5, 0.8333, 0.2571], ["H", 0.6667, 0.6667, 0.2571], ["H", 0.6667, 0.1667, 0.2571], ["H", 0.8333, 0.5, 0.2571], ["H", 0.0, 0.8333, 0.2571], ["H", 1.0, 0.3333, 0.2571], ["O", 0.1164, 0.1104, 0.8739], ["O", 0.2012, 0.8357, 0.963], ["Ta", 0.7574, 0.2297, 0.712], ["Ta", 0.4838, 0.1815, 0.6601], ["O", 0.2765, 0.6344, 0.8304], ["Ta", 0.9341, 0.7189, 0.8197], ["O", 0.3444, 0.6278, 0.9603], ["O", 0.4668, 0.3211, 0.7493], ["O", 0.4913, 0.0435, 0.6383], ["O", 0.7665, 0.6717, 0.7465], ["O", 0.9577, 0.9508, 0.7409], ["Ti", 0.8366, 0.0223, 0.6662], ["O", 0.7519, 0.5739, 0.819], ["O", 0.8709, 0.1699, 0.639], ["O", 0.6831, 0.8643, 0.6397], ["O", 0.8656, 0.1004, 0.8566], ["O", 0.206, 0.494, 0.6799], ["O", 0.8218, 0.8501, 0.6801], ["O", 0.4652, 0.8213, 0.8686], ["Ta", 0.7834, 0.5787, 0.7152], ["O", 0.3592, 0.9926, 0.857], ["O", 0.8735, 0.4134, 0.9097], ["O", 0.8637, 0.2667, 0.8056], ["O", 0.6728, 0.7503, 0.7967], ["O", 0.1982, 0.0248, 0.8023], ["Ta", 0.6303, 0.6899, 0.6635], ["O", 0.1953, 0.3421, 0.9598], ["Ta", 0.258, 0.7232, 0.7997], ["Ta", 0.2538, 0.8849, 0.7091], ["Ti", 0.5861, 0.5897, 0.8158], ["O", 0.664, 0.0165, 0.9041], ["O", 0.9181, 0.4048, 0.8568], ["O", 0.3525, 0.6952, 0.7689], ["Ta", 0.3294, 0.3698, 0.7619], ["O", 0.4974, 0.7036, 0.6874], ["O", 0.3431, 0.6982, 0.6377], ["O", 0.1936, 0.17, 0.7545], ["O", 0.9243, 0.3504, 0.6899], ["Ta", 0.361, 0.6201, 0.8687], ["Ta", 0.3543, 0.481, 0.9407], ["O", 0.7791, 0.4187, 0.7265], ["O", 0.9528, 0.8358, 0.7863], ["O", 0.8746, 0.8878, 0.9044], ["Ti", 0.4469, 0.7076, 0.7358], ["O", 0.7497, 0.0664, 0.6932], ["Ta", 0.9989, 0.5606, 0.8829], ["Ta", 0.0408, 0.3532, 0.6616], ["O", 0.5093, 0.186, 0.7973], ["O", 0.6179, 0.1431, 0.7416], ["Ta", 0.7924, 0.8485, 0.7635], ["O", 0.1514, 0.3486, 0.7794], ["Ta", 0.863, 0.5042, 0.943], ["O", 0.0673, 0.681, 0.7992], ["O", 0.6315, 0.8246, 0.7433], ["O", 0.3754, 0.5127, 0.7356], ["Ti", 0.3156, 0.6795, 0.6744], ["Ta", 0.1835, 0.1528, 0.6635], ["Ta", 0.6539, 0.0055, 0.9433], ["O", 0.1693, 0.2989, 0.6376], ["Ti", 0.2853, 0.2835, 0.8743], ["O", 0.7002, 0.3708, 0.9611], ["Ta", 0.3054, 0.9927, 0.9403], ["O", 0.8056, 0.1534, 0.9606], ["O", 0.408, 0.5993, 0.9057], ["O", 0.1464, 0.9515, 0.9185], ["O", 0.2987, 0.1289, 0.6344], ["O", 0.3415, 0.1465, 0.9616], ["O", 0.6392, 0.2429, 0.6853], ["O", 0.517, 0.6147, 0.8479], ["O", 0.9573, 0.6655, 0.9126], ["O", 0.321, 0.0223, 0.7488], ["O", 0.393, 0.0413, 0.6923], ["Ta", 0.9795, 0.8143, 0.6606], ["O", 0.3416, 0.3376, 0.9097], ["O", 0.3625, 0.793, 0.7175], ["O", 0.9171, 0.862, 0.8414], ["O", 0.6019, 0.3303, 0.6361], ["O", 0.8977, 0.251, 0.7431], ["O", 0.8095, 0.6948, 0.6381], ["O", 0.3552, 0.2525, 0.6803], ["O", 0.4285, 0.0163, 0.9102], ["O", 0.0024, 0.9926, 0.6388], ["O", 0.0258, 0.1672, 0.6805], ["O", 0.6454, 0.5587, 0.6898], ["O", 0.1806, 0.6042, 0.8858], ["O", 0.3584, 0.9074, 0.806], ["Ta", 0.3639, 0.0891, 0.8242], ["Ti", 0.4893, 0.1732, 0.7584], ["O", 0.3788, 0.2437, 0.845], ["O", 0.093, 0.7979, 0.6343], ["O", 0.4377, 0.4594, 0.7942], ["O", 0.8694, 0.0335, 0.783], ["O", 0.4962, 0.9999, 0.9621], ["Ti", 0.51, 0.9967, 0.8774], ["Ta", 0.1212, 0.9756, 0.7619], ["Ta", 0.9327, 0.9854, 0.87], ["O", 0.0044, 0.5083, 0.9633], ["O", 0.1295, 0.9721, 0.6837], ["O", 0.9824, 0.9542, 0.9612], ["O", 0.9345, 0.6787, 0.6907], ["O", 0.5188, 0.5616, 0.6366], ["O", 0.0008, 0.6842, 0.8542], ["Ta", 0.9558, 0.2259, 0.7774], ["O", 0.1965, 0.7542, 0.6797], ["O", 0.6366, 0.1461, 0.8532], ["O", 0.1043, 0.825, 0.7373], ["Ti", 0.9681, 0.8429, 0.9328], ["O", 0.6601, 0.8564, 0.9596], ["Ti", 0.8164, 0.2295, 0.844], ["O", 0.0199, 0.4661, 0.6355], ["O", 0.8618, 0.673, 0.9597], ["O", 0.2511, 0.4142, 0.8621], ["O", 0.5023, 0.4942, 0.9611]]}, "definitions": "The barrier for holes is the channel's valence edge less the insulator's, and that for electrons is the insulator's conduction edge less the channel's. By our own rule, the glass's valence edge passes over one filled level for every 20 anions, which in oxides usually puts it 0.2 to 0.7 eV under the highest, and with nitrogen can put it further. Its conduction edge passes over up to as many empty levels that are spread over fewer than ten atoms.", "run_times": ["r²SCAN and HSE06 on the channel's crystal (4 atoms): 11 s on 16 vCPUs (Intel Xeon).", "melt, quench and vibrations of the glass with PET-MAD, 6 runs (97 atoms): 1,392 to 2,177 s each on 4 vCPUs (AMD EPYC).", "r²SCAN relaxation of the glass in the DFT code, 6 runs (97 atoms): 193 to 1,051 s each on 16 vCPUs (AMD EPYC, Intel Xeon).", "levels of the glass in the DFT code, once with HSE06 and twice with dielectric-dependent PBE0, 6 runs (97 atoms): 262 to 552 s each on 16 vCPUs (AMD EPYC, Intel Xeon).", "melt and quench of the insulator on the channel with PET-MAD, 10 runs (281 atoms): 668 to 3,805 s each on 16 vCPUs (AMD EPYC, Intel Xeon).", "r²SCAN relaxation of the stack in the DFT code, 10 runs (371 atoms): 432 to 1,007 s each on 16 vCPUs (AMD EPYC, Intel Xeon)."]}